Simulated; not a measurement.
{"formula": "Ta2RuPtSn2", "space_group": "I-42d", "property": "refractive index and optical absorption", "method": {"name": "r²SCAN by independent particles, moved to HSE06's gap, without excitons, local fields, phonons or spin–orbit coupling", "program": "dft", "known_error": "In our tests on 54 crystals with direct gaps over 1.2 eV, it missed the refractive index measured below the gap by 3% on average, while Abbe numbers were about a quarter too high, and absorption near the edge was often only half the measured."}, "notes": ["If p, d or f levels of Pt form a band edge, spin–orbit coupling mixes them, which can brighten a weak or forbidden transition, though not one that parity forbids, and can shrink the spread between polarisations.", "The onsets share the error of HSE06's gap. In our tests on 13 compounds of Ru, Rh or Os without moments, to which it gave under 2.3 eV, HSE06's gap was always wider than the measured one, by 0.35 eV on average.", "The remaining notes are on the crystal's structure and ground state.", "In an intermetallic compound, boride, carbide or silicide of a transition metal, the gap in r²SCAN can be too wide as well as too narrow."], "caution": "Some of these results are doubtful; see the notes after them.", "values": {"refractive_index_at_long_wavelengths": 4.1, "electronic_permittivity": 16.8, "refractive_index_at_589_nm": 5.44, "refractive_index_at_589_nm_by_polarisation": {"across c": 5.46, "along c": 5.42}, "birefringence_at_long_wavelengths": 0.005, "birefringence_at_589_nm": 0.04, "abbe_number": null, "onset_of_direct_absorption_at_1_per_μm_eV": 2.03, "onset_above_band_gap_eV": 0.57, "onset_of_direct_absorption_at_10_per_μm_eV": 2.27, "direct_absorption_at_589_nm_per_μm": 1.5, "efficiency_of_an_ideal_solar_cell_0.5_μm_thick_by_direct_absorption_percent": 15.7}, "structure": {"cell": {"a": 6.205, "c": 12.374}, "sites": [["Ta", "8d", 0.2424, 0.25, 0.125], ["Ru", "4a", 0, 0, 0], ["Pt", "4b", 0, 0, 0.5], ["Sn", "8d", 0.7547, 0.25, 0.125]], "relaxed_in": "r²SCAN", "starting_structure": "a calculated one from the Open Quantum Materials Database"}, "ground_state": {"method": "r²SCAN", "program": "dft", "energy_above_hull_meV_per_atom": 0, "magnetic_order": "none"}, "notes_on_the_results": {"notes": ["Every transition is moved up by 0.45 eV, which makes the least direct gap 1.56 eV, as in HSE06. The band gap in HSE06 is 1.46 eV, and without phonons nothing is absorbed between the two.", "The transition across r²SCAN's least direct gap, at Γ, is weak: its Kane energy 2|p|²/m is 0.10 eV, as a mean over polarisations (0.00 across c and 0.30 along c). The first transition at that point whose mean Kane energy is 1 eV or more lies 0.63 eV higher.", "Direct absorption that is under 1 per μm, but can still matter in a thick piece, begins at the least direct gap of 1.56 eV.", "Some polarisation reaches 1 per μm at 1.98 eV, and at 2.15 eV all of them do, a spread of 0.17 eV. By axis, it is first reached at 2.15 eV across c and 1.98 eV along c.", "Up to 9 eV, the mean ε₂, smoothed, has peaks of 31 at 2.7 eV and 17 at 4.5 eV.", "Light of 589 nm lies above the direct gap, so the index there is the real part of a complex one, which we haven't tested and which can change fast with the wavelength. The mean index rises by 1.5387 from 656 to 486 nm, for an Abbe number of 2.9, which doesn't count, since the crystal absorbs at or near those wavelengths.", "Sunlight (AM1.5G) offers 30.7 mA/cm² above the band gap of 1.46 eV, of which a film 500 nm thick on a mirror, with no reflection at its front, absorbs 15.0 by direct transitions. With only the radiative loss of a perfect absorber with that gap, a film's efficiency would be 15.7%.", "Spin–orbit coupling, which is left out, narrows the least direct gap by 0.06 eV, and may move the onsets by as much."]}, "run_times": {"this_property": ["HSE06 single point with band energies (12 atoms, 75 k-points, bands at 5 k-points): 60 s on 16 vCPUs (AMD EPYC).", "r²SCAN single point with independent-particle optics, 2 runs (12 atoms, 75 k-points): 32 s (1 k-point for the optics, 58 empty bands) and 6.1 min (87 empty bands) on 4 vCPUs (AMD EPYC).", "Together these used 43 vCPU-minutes."]}}